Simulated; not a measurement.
{"formula": "MnAlF5", "space_group": "Cmcm", "property": "quasiparticle band gap", "method": {"name": "G₀W₀ from r²SCAN, without phonons or spin–orbit coupling, but for the values that name the coupling", "program": "VASP 6.6.1", "known_error": "In our tests on 16 magnetic insulators of 3d metals, G₀W₀ from r²SCAN missed the measured gap, mostly an optical one, by 0.35 eV on average and by 1.1 at worst, and was usually too narrow."}, "notes": ["The d orbitals of Mn are filled as in the ground state, but neither r²SCAN nor G₀W₀ has a U.", "Whether the gap is direct is judged in the zone of the magnetic cell, which is twice as large as the crystal's primitive cell and folds its bands.", "Excitations within a partly filled d shell can absorb light far below this gap.", "VASP gives the quasiparticle levels, in the ground state's magnetic order, and our own scripts extrapolate them in k-points and basis and interpolate them between k-points.", "The remaining notes are on the crystal's structure and ground state.", "r²SCAN+U can choose the wrong magnetic order, or give one to a crystal that really has none."], "caution": "Some of these results are doubtful; see the notes after them.", "values": {"band_gap_eV": 8.64, "gap_type": "direct, or nearly so", "least_direct_gap_eV": 8.64, "numerical_error_eV": 0.21, "band_gap_with_spin_orbit_eV": 8.64, "band_gap_in_r²SCAN_eV": 4.01, "quasiparticle_weight_at_valence_top": 0.8, "quasiparticle_weight_at_conduction_bottom": 0.85}, "structure": {"cell": {"a": 3.59, "b": 9.897, "c": 9.52}, "sites": [["Mn", "4a", 0, 0, 0], ["Al", "4c", 0, 0.2952, 0.25], ["F", "4c", 0, 0.8079, 0.25], ["F", "8f", 0, 0.1712, 0.1165], ["F", "8f", 0, 0.4279, 0.1154]], "relaxed_in": "r²SCAN+U (U = 1.7 eV on Mn)", "starting_structure": "a measured one from the Crystallography Open Database"}, "ground_state": {"method": "r²SCAN+U", "program": "our DFT code", "energy_above_hull_meV_per_atom": 12, "band_gap_eV": 4.9, "magnetic_order": "antiferromagnetic"}, "notes_on_the_results": {"notes": ["Other k-points, in another valley or along a flat band, lie so near an edge in energy that whether the gap is direct is too close to tell.", "By their charge within the atoms' spheres, the states at the top are 78% Mn d and 16% F p, and those at the bottom 37% Mn d. In these runs r²SCAN's own gap is 4.01 eV. The electrons' permittivity ε∞, in the RPA on r²SCAN's orbitals, is 2.0 on the finest mesh. The quasiparticles' weights Z are 0.80 at the top and 0.85 at the bottom.", "Convergence: meshes of 3 and 8 k-points, with the screening and the empty bands cut off at 100 eV, put the two edge states 8.80 eV apart. Extrapolating the mesh changes that by 0.00 eV, and extrapolating the basis by −0.16 eV. These steps are numerical, and only their sum is G₀W₀'s gap. The basis's effect was found on a coarse mesh, in the chemical cell with parallel spins, with cutoffs of up to 340 eV, and carried to these states by a fit on their orbitals. The gap's numerical error is about ±0.21 eV, mostly from the basis.", "With spin–orbit coupling and the spins along c, the gap is 8.64 eV. The shifts are those of like states in self-consistent r²SCAN+U, at the edges' k-points and others near them in energy. That run has a U of 4 eV, starts from the collinear filling of the d orbitals, and tries no other."]}, "run_times": {"this_property": ["Our DFT code, r²SCAN+U single point with band energies (28 atoms, 144 k-points, bands at 1 k-point, spin-polarised): 23 s on 16 vCPUs (Intel Xeon)."]}}